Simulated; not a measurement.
{"formula": "CaMgSe2", "space_group": "R-3m", "property": "electronic permittivity and Born charges", "method": {"name": "HSE06 perturbation theory, with the ions held, on the structure from r²SCAN", "program": "dft", "known_error": "In our tests of HSE06 on 19 crystals without moments, the electronic permittivity was typically 2% from the measured one, and at worst 35% too low."}, "notes": ["The indices and the reflectance, at normal incidence, hold well below the gap and above the vibrations, and the polarisability is by Clausius and Mossotti's relation. A single permittivity is a mean over directions, and the single index and the reflectance follow from the mean electronic permittivity. The principal indices are listed lowest first, and the birefringence is their spread.", "Tensors have x along a and y in the plane of a and b, and a Born tensor is that of the atom at its site's listed position, with a row for each direction of the field.", "The structure's stability wasn't tested in HSE06.", "The remaining notes are on the crystal's structure and ground state.", "The gap in r²SCAN is typically 20 to 30% too narrow, by our tests."], "structure": {"cell": {"a": 4.034, "c": 19.771}, "sites": [["Ca", "3a", 0, 0, 0], ["Mg", "3b", 0, 0, 0.5], ["Se", "6c", 0, 0, 0.2433]], "relaxed_in": "r²SCAN", "starting_structure": "a calculated one from the Alexandria database"}, "values": {"electronic_permittivity": 5.43, "refractive_index": 2.33, "principal_refractive_indices": [2.328, 2.328, 2.335], "birefringence": 0.007, "reflectance_below_the_gap": 0.16, "electronic_polarisability_Å3_per_formula_unit": 13.2, "electronic_permittivity_tensor": [[5.42, 0, 0], [0, 5.42, 0], [0, 0, 5.45]], "born_charges_e": [{"site": "Ca", "mean": 2.35, "tensor": [[2.27, 0, 0], [0, 2.27, 0], [0, 0, 2.5]]}, {"site": "Mg", "mean": 2.43, "tensor": [[2.5, 0, 0], [0, 2.5, 0], [0, 0, 2.28]]}, {"site": "Se", "mean": -2.39}]}, "ground_state": {"method": "r²SCAN", "program": "dft", "energy_above_hull_meV_per_atom": 27, "magnetic_order": "none"}, "run_times": {"this_property": ["HSE06 single point (4 atoms, 32 k-points): 6 s on 16 vCPUs (AMD EPYC).", "HSE06 DFPT permittivity and Born charges with their ground state (4 atoms, 32 k-points, 256-point k-mesh for the field's response in a reduced basis, 864-point k-mesh for the sum of the electric susceptibility, 3×3×3 k-mesh for the exact exchange in that response): 5.4 min on 16 vCPUs (AMD EPYC).", "Together these used 89 vCPU-minutes."]}}